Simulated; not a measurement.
{"formula": "PtCuAu", "space_group": "I4mm", "property": "Mössbauer parameters", "of": {"nucleus": "197Au"}, "method": {"name": "r²SCAN", "program": "dft", "known_error": "Those of linear gold(I) were 11 to 38% too small, and those of square-planar gold(III) up to 1.9 mm/s off, most of all where the measured one is near zero."}, "notes": ["Spin–orbit coupling is left out, which can move the gradients at and beside Pt and Au. In our tests it moved some heavy elements' by next to nothing, and Bi's in Bi₂Se₃ by over half."], "values": {"sites": {"Au": {"isomer_shift_mm_per_s": null, "quadrupole_splitting_mm_per_s": 0.08, "Vzz_1e21_V_per_m2": 0.73, "asymmetry": 0, "Vzz_axis": "along c"}}}, "structure": {"cell": {"a": 2.823, "c": 11.092}, "sites": [["Pt", "2a", 0, 0, 0], ["Cu", "2a", 0, 0, 0.3489], ["Au", "2a", 0, 0, 0.6872]], "relaxed_in": "r²SCAN", "starting_structure": "a calculated one from the Alexandria database"}, "ground_state": {"method": "r²SCAN", "program": "dft", "energy_above_hull_meV_per_atom": 42, "magnetic_order": "none"}, "notes_on_the_results": {"notes": ["The parameters are for atoms at rest. Velocities are for the γ ray of 77.3 keV. The splitting has the sign of eQVzz, for the ground level's tabulated quadrupole moment Q of +547 mb (Stone, IAEA, INDC(NDS)-0833, 2021).", "At Au the isomer shift comes out as +0.30 mm/s.", "By Löwdin's projections in the DFT code, Au's d orbitals hold 9.73 electrons, and dxy + dx²−y² − (dxz + dyz)/2 − dz² is 0.00, with z along the axis of Vzz. These counts move charge from anions to cations, so they compare only between sites with like neighbours, and to about 0.03 electron. A positive imbalance makes Vzz more positive, but uneven p orbitals, which aren't counted, often outweigh it.", "The isomer shift is against a source in Pt, from the density at the nucleus by a straight line that is fitted to the measured shifts of 12 sites. It misses those by nearly a fifth of their range, so the shift isn't given as a value."]}, "run_times": {"this_property": ["r²SCAN single point with electric field gradients (3 atoms, 21,952 k-points): 74 s on 4 vCPUs (Intel Xeon).", "r²SCAN single point with electric field gradients on a coarser k-mesh as a check (3 atoms, 9,000 k-points): 24 s on 4 vCPUs (Intel Xeon).", "r²SCAN single point (3 atoms, 4,608 k-points): 23 s on 4 vCPUs (AMD EPYC).", "Together these used 8.1 vCPU-minutes."]}}